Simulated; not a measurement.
{"formula": "CaAg2TiF8", "space_group": "P2/m", "property": "electric field gradients and quadrupole couplings", "method": {"name": "r²SCAN", "program": "dft", "known_error": "In our tests on 74 crystals, 83 quadrupole couplings of various elements lay typically 10% from the measured ones, and within 25% four times in five, though small ones can be far off."}, "notes": ["The gradients are for atoms at rest. Vzz is the tensor's principal value of largest size. A coupling is the size of eQVzz/h, for the isotope's tabulated quadrupole moment Q (Stone, IAEA, INDC(NDS)-0833, 2021). A site's number counts its element's sites in the structure's order.", "The remaining notes are on the crystal's structure and ground state.", "r²SCAN puts Cu's and Ag's filled d levels too high, so such a compound's gap is typically 1 to 2 eV too narrow, and can close."], "caution": "Some of these results are doubtful; see the notes after them.", "values": {"sites": {"Ag": {"Vzz_1e21_V_per_m2": 7.63, "asymmetry": 0.26}, "Ca": {"Vzz_1e21_V_per_m2": -6.25, "asymmetry": 0.78, "isotope": "43Ca", "quadrupole_coupling_size_MHz": 6.17, "highest_NQR_line_MHz": 1.24}, "Ti": {"Vzz_1e21_V_per_m2": 3.52, "asymmetry": 0.61, "Vzz_axis": "at 81° to its shortest bond (to F)", "isotope": "49Ti", "quadrupole_coupling_size_MHz": 21.0, "highest_NQR_line_MHz": 4.33}, "F1": {"Vzz_1e21_V_per_m2": -2.86, "asymmetry": 0.37}, "F2": {"Vzz_1e21_V_per_m2": 5.55, "asymmetry": 0.34}, "F3": {"Vzz_1e21_V_per_m2": 4.97, "asymmetry": 0.86}}}, "structure": {"cell": {"a": 4.711, "b": 6.807, "c": 5.661, "beta": 92.89}, "sites": [["Ag", "2i", 0, 0.259, 0], ["Ca", "1g", 0.5, 0, 0.5], ["Ti", "1h", 0.5, 0.5, 0.5], ["F", "2m", 0.1314, 0, 0.2539], ["F", "2n", 0.1768, 0.5, 0.2986], ["F", "4o", 0.3574, 0.2944, 0.6848]], "relaxed_in": "r²SCAN", "starting_structure": "a calculated one from the Alexandria database"}, "ground_state": {"method": "r²SCAN", "program": "dft", "energy_above_hull_meV_per_atom": 81, "magnetic_order": "none"}, "notes_on_the_results": {"notes": ["Where the asymmetry is near 1, Vzz's sign and axis say little."]}, "run_times": {"this_property": ["r²SCAN single point with electric field gradients (12 atoms, 224 k-points): 18 s on 4 vCPUs (AMD EPYC)."]}}